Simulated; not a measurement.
{"step": "SiH2Cl2* → SiH2Cl* + Cl*", "covered_by": "Cl*, 10 in the cell, or 9.0 a nm²", "face": "CoSi₂(111)", "about": "Part of a network of reactions for the thermal atomic layer deposition of CoSi2 on itself. The slab was cut from the crystal at rev-vdW-DF2's lattice (a = 5.349 Å), and is 10.7 Å thick, with its lowest 50% of atoms held and Si outermost. In rev-vdW-DF2 it had the lowest surface energy of 18 endings of 9 low-index faces that aren't polar, each in its smallest cell, at chemical potentials midway between those of the film's equilibria with its two neighbouring solids. In rev-vdW-DF2's tests of this slab with Cl, CO and an adatom, a finer k-mesh than the energies' moved an energy of adsorption by up to 0.02 eV (1.6%), a wider cell (where the site was the same) by 0.01 eV (1.2%), and more held layers by 0.09 eV (7.5%), where the percentages are of those energies' mean size.", "method": "Plane-wave PAW DFT in our DFT code. rev-vdW-DF2 made the structures and vibrations, from starts that learned potentials proposed, and r²SCAN+rVV10, optB88-vdW and RPBE are single points on those structures. optB88-vdW is close kin to rev-vdW-DF2, so their agreement shows little. RPBE has no dispersion, so it binds large fragments too weakly, to the slab and to each other. A star marks what is adsorbed. Energies are electronic, with no zero-point energy unless they say so. PET-MAD ran with D3 dispersion. The slab is Co36Si72, with its lowest 54 atoms held, in a cell of 1.12 nm² by 30 Å, with a dipole correction. Its k-mesh is 2×2 shifted for structures and 3×3 shifted for energies, which are extrapolated from a Gaussian smearing of 0.2 eV. Each energy had a search for lower electronic states. rev-vdW-DF2's also tested for a magnet, and the other methods have spin only where it found one. In a bond or a structure the slab's atoms are marked (s) and the layer's (l), and z is from the slab's highest atom under the layer alone. Atoms count as bonded within 1.22 times the sum of their covalent radii plus 0.1 Å, and hollows of different stacking aren't told apart. Wavenumbers are with the slab held still, so by the reduced mass the stretch of a bond to one of its atoms is too low, by up to about half where that atom is much the lighter. The layer is held still too, so the stretch of a heavy atom's bond to one of its light atoms can be several times too low. The layer's copies are spectators, and whatever the equation names is added to them. Every structure has that same count, which stay whole on the slab but are arranged anew, and its energy is taken against the layer alone, as its own search arranged it, which needn't be the lowest way. What is added can squeeze the spectators into the rest of a small cell, which can cost more than on a wide face at this coverage. Only a metal atom that is added, bare or in a complex, may bond to spectators, and not if one of its ligands is their like. Any other bond to one counts as another species, and so as another step. Whether such a layer would form, or last at a process's temperature, isn't tested here. Each reactant and product is at its lowest found, in a cell of its own with the whole layer. But SiH2Cl2* was sought by landing the free molecule, so a lower form may lie behind a barrier. A path may pass through such a form, and the values still count from the given one.", "the_layer_alone_in_rev-vdW-DF2": {"copies_by_their_bonds": {"Cl to 1 Si": 9, "Cl to 1 Co and 1 Si": 1}, "it_rebuilds_the_face": "It moves atoms of the slab by up to about 1.5 Å."}, "search": "The learned potential PET-MAD began 36 scans and 80 guesses with the bonds half made, tried tops in 144 further arrangements of the spectators, and refined the lowest. A further search put DFT's top on the clean face among the spectators. DFT tried only the lowest few paths, and a lower one may exist. Moves between sites, of the spectators too, are taken to be faster than the step.", "known_errors": ["Against 15 barriers of small molecules on Ru, Rh, Ir and NiAl, derived from measurements (three are those of functionals that match molecular beams, one of them RPBE), the mean absolute error was 0.41 eV (46% of the mean size) in rev-vdW-DF2, 0.50 (55%) in r²SCAN+rVV10, 0.35 (39%) in optB88-vdW and 0.16 (18%) in RPBE. On average rev-vdW-DF2 put the 7 from the gas 0.56 eV (77%) too low, the 5 splittings on the surface 0.29 eV (31%) too low and the 3 recombinations 0.28 eV (22%) too high. In rev-vdW-DF2, 29 differences between them of over 0.2 eV (0.87 on average) were 58% off, and 86% had the right sign. So rev-vdW-DF2 missed our pass mark (0.2 eV and 25%, with differences under 50% off and 85% right in sign). RPBE met it. Trends between faces are barely tested. No measured case had a halogen, a precursor or a large ligand, or was on Mo or a silicide.", "That check is of clean faces. Among spectators only two values were checked, water's binding among O on Ru and CO's barrier to burning among O on Rh (with 0.44 of a layer, against the measured 0.5), and the mean absolute error was 0.18 eV (20% of the mean size) in rev-vdW-DF2, 0.33 (37%) in r²SCAN+rVV10, 0.18 (21%) in optB88-vdW and 0.27 (30%) in RPBE. These are too few for a pass.", "A lower arrangement may exist. A fragment that is no step's reactant has seldom had such a start.", "Of 161 random states and tops on covered faces, a search twice as long from another seed found one lower by over 0.1 eV for 29 (18%), by 1.12 eV at most, and only a higher one for 25. It found one for 1 of the 2 that had none.", "In 14 random cases with no spin in the narrower cells, VASP's r²SCAN+rVV10 gave the saddles' heights over their two ends within 0.008 eV of this program's on average (1.0% of their mean size), and 0.04 eV at worst."], "outcome": "The top is a saddle that was converged on DFT's forces, with a negative curvature along its mode. DFT relaxations from its two sides gave the structures before and after it. Those could stop at 0.05 eV/Å, so either may be a shelf and no true minimum.", "top_above_the_reactants_eV": {"covered": {"rev-vdW-DF2": 3.32, "r²SCAN+rVV10": 3.3, "optB88-vdW": 3.63, "RPBE": 5.11, "range": "1.81 eV, 47% of their mean size (0.33 eV without RPBE)"}, "clean": {"rev-vdW-DF2": 0.79, "r²SCAN+rVV10": 0.86, "optB88-vdW": 0.88, "RPBE": 1.01}}, "top_above_the_free_molecule_eV": {"covered": {"rev-vdW-DF2": 3.06, "r²SCAN+rVV10": 3.02, "optB88-vdW": 3.25, "RPBE": 5.25, "range": "2.23 eV, 61% of their mean size (0.23 eV without RPBE)", "signs": "agree"}, "clean": {"rev-vdW-DF2": 0.44, "r²SCAN+rVV10": 0.49, "optB88-vdW": 0.43, "RPBE": 1.19}}, "top_above_the_products_eV": {"covered": {"rev-vdW-DF2": 1.87, "r²SCAN+rVV10": 1.76, "optB88-vdW": 2.19, "RPBE": 1.98, "range": "0.43 eV, 22% of their mean size (0.43 eV without RPBE)"}, "clean": {"rev-vdW-DF2": 1.54, "r²SCAN+rVV10": 1.83, "optB88-vdW": 1.47, "RPBE": 1.41}}, "reaction_energy_eV": {"clean": {"rev-vdW-DF2": -0.74, "r²SCAN+rVV10": -0.97, "optB88-vdW": -0.59, "RPBE": -0.4}}, "rise_of_the_top_from_the_clean_face_eV": {"rev-vdW-DF2": 2.62, "r²SCAN+rVV10": 2.53, "optB88-vdW": 2.81, "RPBE": 4.06, "range": "1.53 eV, 51% of their mean size (0.28 eV without RPBE)", "signs": "agree"}, "rates": {"about": "By transition-state theory, at kT/h over the highest in free energy of the top and the two sides, with no tunnelling, diffusion or count of equivalent paths. Where two fragments meet, a constant is per site, and is to be multiplied by both coverages. The adsorbate's atoms vibrate harmonically on a rigid slab, with imaginary modes and those under 50 cm⁻¹ raised to that, which understates the entropy of what is loosely bound. They leave out the layer's own vibrations and the entropy of its arrangements.", "°C": [200, 300, 400]}, "in_rev-vdW-DF2": {"apart": {"SiH2Cl2*": "it lies clear of the slab", "Cl*": "Cl to 1 Si", "SiH2Cl*": "Si to 1 Co and 1 Si"}, "along_the_path": {"before": {"eV_against_the_top_on_the_structures_mesh": -2.7, "parting_Cl1–Si2_Å": 2.06, "bonded": "it lies clear of the slab"}, "top": {"eV_against_the_top_on_the_structures_mesh": 0.0, "parting_Cl1–Si2_Å": 2.75, "bonded": "Cl to 1 Si; Si to 1 Co and 1 Si"}, "after": {"eV_against_the_top_on_the_structures_mesh": -0.49, "parting_Cl1–Si2_Å": 3.27, "bonded": "Cl to 1 Co and 2 Si; Si to 1 Co and 1 Si"}}, "at_the_top": {"bonds_to_the_slab_Å": {"Cl1–Si(s)": [2.19], "Si2–Co(s)": [2.58], "Si2–Si(s)": [2.84]}, "own_bonds_Å": {"Si2–H3": 1.49, "Si2–H4": 1.49, "Si2–Cl5": 2.13}, "bader_charge_e": -0.5, "bader_charges_e": {"Cl1": -0.62, "Si2": 2.06, "H3": -0.62, "H4": -0.62, "Cl5": -0.7}, "work_function_eV": {"the_layer_alone": 5.88, "with_it": 5.7}, "wavenumbers_cm-1": "88i 75 93 146 181 196 205 300 422 517 799 828 894 2118 2174", "to_the_nearest_spectators_Å": ["H3–Cl(l) 2.62", "Cl1–Cl(l) 2.89", "Cl1–Cl(l) 2.99"], "structure_Å": "Cl1 0.00 0.00 1.34; Si2 2.74 0.06 1.54; H3 3.99 0.87 1.54; H4 2.83 -1.37 1.96; Cl5 2.06 0.88 3.39; Si(s) 0.47 -1.21 -0.42; Co(s) 2.40 -0.22 -1.00; Si(s) 2.41 1.93 -0.57; Cl(l) 6.42 1.83 1.59; Cl(l) -0.05 -2.87 1.00; Cl(l) -1.77 2.41 1.53"}}, "notes": ["The two faces' tops are bound in unlike ways, so their difference includes a change of path.", "In RPBE the reactant lies above the free molecule at this structure, so barriers and rates from that state mean little there."], "notes_on_the_results": {"doubts": ["SiH2Cl2*, with the layer, moves an atom of the slab by about 1.47 Å, so it doesn't simply lie on the face as that was cut.", "Cl*, with the layer, moves an atom of the slab by about 1.8 Å, so it doesn't simply lie on the face as that was cut."]}, "run_times": ["a search for a fragment's layers with the learned potential PET-MAD (126 atoms): 2,509 s on 16 vCPUs (AMD EPYC).", "anneals by molecular dynamics, and relaxations with a learned potential, and not DFT (118 atoms): 99 s on one shared H100.", "relaxations with a learned potential, and not DFT (118 atoms): 2 s on one shared H100.", "rev-vdW-DF2 relaxation of a slab in our DFT code, 5 runs (118 atoms): 76 to 140 s each on 16 vCPUs (AMD EPYC).", "rev-vdW-DF2 single point on a slab in our DFT code, with a search for lower electronic states, 4 runs (118 to 123 atoms): 38 to 1,065 s each on 16 vCPUs (AMD EPYC, Intel Xeon).", "a search for a fragment's poses with the learned potential PET-MAD (113 atoms): 356 s on 16 vCPUs (AMD EPYC).", "a search for a step's saddles with the learned potential PET-MAD, 3 runs (113 to 123 atoms): 1,212 to 3,408 s each on 16 vCPUs (AMD EPYC, Intel Xeon).", "a search for a fragment's poses among spectators with the learned potential PET-MAD (123 atoms): 1,162 s on 16 vCPUs (Intel Xeon).", "rev-vdW-DF2 search for a saddle and its ends in our DFT code, with the learned potential PET-MAD choosing the steps (123 atoms): 1,067 s on 16 vCPUs (AMD EPYC).", "r²SCAN+rVV10 single point on a slab in our DFT code, with a search for lower electronic states, 2 runs (118 to 123 atoms): 154 to 235 s each on 16 vCPUs (AMD EPYC).", "optB88-vdW single point on a slab in our DFT code, with a search for lower electronic states, 2 runs (118 to 123 atoms): 89 to 152 s each on 16 vCPUs (AMD EPYC, Intel Xeon).", "RPBE single point on a slab in our DFT code, with a search for lower electronic states, 2 runs (118 to 123 atoms): 39 to 58 s each on 16 vCPUs (AMD EPYC).", "rev-vdW-DF2 force constants of an adsorbate by finite differences in our DFT code (123 atoms): 510 s on 16 vCPUs (AMD EPYC)."]}